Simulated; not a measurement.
{"formula": "RbPr(CO3)2", "space_group": "C2/c", "property": "effective masses", "method": {"name": "r²SCAN without spin–orbit coupling or phonons, as the bare bands' conductivity masses, averaged over each edge's carriers at 300 K", "program": "Our DFT code and BoltzTraP2 26.3.1"}, "notes": ["A carrier's mass is the harmonic mean over directions.", "The distance to the next band is the least at one k-point, among the states within 0.1 eV of the edge.", "Real 4f levels, which are left out, can lie within the gap, and then take the place of a band edge.", "Coordinates of k are in the reciprocal axes of the conventional cell.", "The remaining notes are on the crystal's structure and ground state.", "Pr is calculated as trivalent, with its 4f electrons held in the core, so their moment and levels are left out. Its PAW file is pslibrary's, regenerated with an added f projector that was set by agreement with VASP.", "Pr's filled 4f level can really lie above the anions' bands, and narrow the gap greatly.", "The gap in r²SCAN is usually too narrow, unless a real 4f level lies inside it."], "caution": "Some of these results are doubtful; see the notes after them.", "structure": {"cell": {"a": 8.898, "b": 9.816, "c": 7.251, "beta": 111.58}, "sites": [["Rb", "4e", 0, 0.1215, 0.25], ["Pr", "4e", 0, 0.6016, 0.25], ["C", "8f", 0.2305, 0.3815, 0.2595], ["O", "8f", 0.0904, 0.3851, 0.1133], ["O", "8f", 0.174, 0.2183, 0.7198], ["O", "8f", 0.2357, 0.0188, 0.6177]], "relaxed_in": "r²SCAN", "starting_structure": "a calculated one from the Alexandria database"}, "values": {"electron_mass_mₑ": 1.2, "electron_masses_by_direction_mₑ": {"at 4° from the normal to the bc plane": 0.92, "along b": 1.0, "at 4° from c": 3.0}, "electron_density_of_states_mass_mₑ": 1.4, "effective_density_of_conduction_states_at_300_K_per_cm3": 4e+19, "conduction_bottom_at": "zone-boundary point k = (0, 1, 0)", "distance_to_the_next_conduction_band_eV": 0.26, "hole_mass_mₑ": 6.1, "hole_masses_by_direction_mₑ": {"at 20° from the normal to the ab plane": 3.4, "along b": 7.1, "at 10° from [10−1]": 17}, "hole_density_of_states_mass_mₑ": 8.6, "effective_density_of_valence_states_at_300_K_per_cm3": 6.3e+20, "valence_top_at": "zone-boundary point k = (0, 1, 0)", "distance_to_the_next_valence_band_eV": 0.1}, "ground_state": {"method": "r²SCAN", "program": "our DFT code", "energy_above_hull_meV_per_atom": 0, "magnetic_order_without_4f_moments": "none"}, "notes_on_the_results": {"on_the_method": {"known_error": "We have no test on bands as narrow as its holes', whose masses depend strongly on the functional, and whose real carriers often hop as small polarons."}}, "run_times": {"this_property": ["Our DFT code, r²SCAN single point with band energies, 5 runs (20 atoms, 36 k-points): from 8 s (bands at 242 k-points) to 31 s (bands at 320 k-points) on 16 vCPUs, summing to 95 s.", "BoltzTraP2, band interpolation and Boltzmann transport (20 atoms, 6 bands, 556 irreducible k-points): 10 s on 4 vCPUs (Intel Xeon).", "Together these used 26 vCPU-minutes."]}}